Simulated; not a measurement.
{"formula": "FeOCl", "space_group": "Pmmn", "property": "the elastic constants, and the bulk, shear and Young's moduli", "method": {"name": "small strains, starting from the crystal as relaxed in PBE+U (U = 3.5 eV on Fe)", "program": "our DFT code", "run_in": "PBE+U", "as_run": ["Our DFT code strained the relaxed crystal, in PBE+U."], "by_quantity": ["elastic constant C₁₁, elastic constant C₁₂, elastic constant C₁₃, elastic constant C₃₃, elastic constant C₄₄, elastic constant C₆₆: PBE+U; from a calculation that gave no moduli"], "in_general": "The cell is strained slightly along each independent direction, its atoms are relaxed, and the elastic constants are read from the stresses, in the ground state's own method and magnetic order. The moduli are Hill's means for a dense polycrystal at 0 K. They say how a perfect crystal gives at first, and nothing of when it yields or breaks. Our DFT code, VASP or ABINIT gives the forces and stresses, and our own scripts fit the constants to them. Outside our DFT code they also relax the atoms, and they correct VASP's stress for its cutoff."}, "notes": ["Our DFT code strained the relaxed crystal, in PBE+U."], "structure": {"origin_choice": 2, "cell": {"a": 3.353, "b": 3.825, "c": 8.97}, "sites": [["Fe", "2a", 0.25, 0.25, 0.1027], ["O", "2b", 0.25, 0.75, 0.041], ["Cl", "2b", 0.25, 0.75, 0.7058]], "relaxed_in": "PBE+U (U = 3.5 eV on Fe)", "starting_structure": "a measured one from the Crystallography Open Database"}, "values": {"bulk_modulus_in_GPa": null, "shear_modulus_in_GPa": null, "Young's_modulus_in_GPa": null}, "notes_on_the_results": {"notes": ["Elastic constants in GPa (atoms relaxed under strains of about 1%, x along a and y in the plane of a and b, averaged over magnetic domains): C₁₁ = 120, C₁₂ = 40.6, C₁₃ = 1.1, C₂₂ = 108, C₂₃ = 1.1, C₃₃ = 2.7, C₄₄ = 0.4, C₅₅ = 0.4, C₆₆ = 45.1.", "Hill's mean would give a bulk modulus of 18.9 GPa and a shear modulus of 11.3 GPa. Those may be far off, and don't count as results, since a strain in the proportions ε₄ = 1, ε₅ = −0.9 costs too little to tell whether the crystal is mechanically stable."]}, "run_times": {"this_calculation": ["Our DFT code, PBE+U relaxation in a fixed cell for the elastic constants, 9 runs (12 atoms, 84 k-points, spin-polarised): from 8 s (1 step) to 37 s (5 steps) on 16 vCPUs, summing to 3.2 min."]}}